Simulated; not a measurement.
{"formula": "Ti8AuSn2", "space_group": "C2/m", "property": "magnetic ground state among collinear orders", "method": {"name": "r²SCAN", "program": "dft", "known_error": "On metals with no moment on V to Ni or in an f shell in our tests, it told rightly whether a magnet has a net moment or is an antiferromagnet in 4 of 7, gave moments to 7 of 18 that have no magnetic order, and made weak magnets' moments several times too large. Its competing phases and elements may have used any of our builds. Put on one zero, their energies agreed within 0.13 meV per atom in nine of ten, but about one magnetic run in fifty ended in another state."}, "notes": ["The moments are spins alone, and a site's is that within a sphere whose radius is about 0.4 of its atom's shortest bond.", "A label such as Ti1 counts that element's sites, in the structure's order.", "The values with spin–orbit coupling rest on a further run, with no atom moved and the spins started along c. All the others leave it out.", "r²SCAN can give a metal moments that are too large, or that the real one lacks, and can choose the wrong order."], "caution": "Some of these results are doubtful; see the notes after them.", "values": {"magnetic_order": "antiferromagnetic", "kind_of_order_is_decided_in_this_method": true, "net_moment_μB_per_formula_unit": 0.0, "site_moments_μB": {"Ti1": [0.61, -0.61], "Ti2": [0.9, -0.9], "Ti3": [0.84, -0.84], "Ti4": [0.72, -0.72]}, "with_spin_orbit": {"sizes_of_spin_moments_μB": {"Ti": {"from": 0.61, "to": 0.9}}}, "without_it_on_the_same_k_points": {"sizes_of_spin_moments_μB": {"Ti": {"from": 0.61, "to": 0.9}}}, "list_of_orders": [{"order": "the ground state's order (spins opposed in all of the Ti1–Ti2 pairs at 2.71 Å, all of the Ti1–Ti1 pairs at 2.73 Å, none of the Ti1–Ti4 pairs at 2.83 Å, none of the Ti1–Ti3 pairs at 2.91 Å, all of the Ti2–Ti3 pairs at 2.93 Å and all of the Ti3–Ti4 pairs at 2.92 Å)", "energy_meV_per_magnetic_atom": -7.9}, {"order": "spins opposed in all of the Ti1–Ti2 pairs at 2.71 Å, all of the Ti1–Ti1 pairs at 2.73 Å, none of the Ti1–Ti4 pairs at 2.83 Å, none of the Ti1–Ti3 pairs at 2.91 Å, none of the Ti2–Ti3 pairs at 2.93 Å and all of the Ti3–Ti4 pairs at 2.92 Å", "energy_meV_per_magnetic_atom": -6.7}, {"order": "spins opposed in all of the Ti1–Ti2 pairs at 2.71 Å, none of the Ti1–Ti1 pairs at 2.73 Å, none of the Ti1–Ti4 pairs at 2.83 Å, none of the Ti1–Ti3 pairs at 2.91 Å, all of the Ti2–Ti3 pairs at 2.93 Å and all of the Ti3–Ti4 pairs at 2.92 Å", "energy_meV_per_magnetic_atom": -1.1}, {"order": "spins opposed in none of the Ti1–Ti2 pairs at 2.71 Å, none of the Ti1–Ti1 pairs at 2.73 Å, all of the Ti1–Ti4 pairs at 2.83 Å, none of the Ti1–Ti3 pairs at 2.91 Å, none of the Ti2–Ti3 pairs at 2.93 Å and all of the Ti3–Ti4 pairs at 2.92 Å", "energy_meV_per_magnetic_atom": 0}]}, "structure": {"cell": {"a": 15.693, "b": 4.658, "c": 5.402, "beta": 92.14}, "sites": [["Ti", "4i", 0.0864, 0, 0.5494], ["Ti", "4i", 0.1707, 0, 0.1167], ["Ti", "4i", 0.2669, 0, 0.6599], ["Ti", "4i", 0.4544, 0, 0.7191], ["Au", "2a", 0, 0, 0], ["Sn", "4i", 0.3525, 0, 0.1936]], "relaxed_in": "r²SCAN", "starting_structure": "a calculated one from the Alexandria database"}, "ground_state": {"method": "r²SCAN", "program": "dft", "energy_above_hull_meV_per_atom": 66}, "notes_on_the_results": {"notes": ["By their coarse meshes of k-points, the list's energies can be several meV off.", "Spins are opposed in all of the Ti1–Ti2 pairs at 2.73 Å and in all of the Ti1–Ti1 pairs at 2.75 Å.", "This is the lowest state found from 56 collinear starts. The list's distances and energies, per Ti, are from rougher runs with fewer k-points, on the structure relaxed from parallel spins. With the two compared states relaxed and with the full k-points, this state lies 13.4 meV per Ti below the state that parallel spins led to. Some spins of a parallel start turned over by themselves, so there is no relaxed parallel state to compare with. One of the rougher runs did end with its spins parallel (0.2 to 0.7 μB on only 3/4 of the Ti), at +31 on the list's scale. The list leaves out further states, from +1.0 up."]}}